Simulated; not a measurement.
{"formula": "Hf2FeRu", "space_group": "P4/mmm", "property": "magnetic ordering temperature, exchange couplings and magnons", "method": {"name": "r²SCAN linear response, with a classical Monte Carlo", "program": "The DFT code and UppASD 6.0.2"}, "notes": ["The spins are turned slightly, with all the electrons free to relax, and the energy is mapped on E = −Σ J e·e over pairs of unit vectors, so a positive J favours parallel spins.", "The Curie–Weiss temperature is much rougher than an ordering temperature, and can have the wrong sign where couplings compete.", "A coupling's neighbours are the number of such pairs that an atom of its first site has, on average.", "The values leave out spin–orbit coupling.", "The remaining notes are on the crystal's structure and ground state.", "r²SCAN puts the magnetic metals Cr, Fe and Co too low in energy beside many of their compounds, so one that has been made can seem unstable, most of all where that element is among its competing phases.", "r²SCAN can give a metal moments that are too large, or that the real one lacks, and can choose the wrong order."], "caution": "Some of these results are doubtful; see the notes after them.", "structure": {"cell": {"a": 3.195, "c": 6.343}, "sites": [["Hf", "2g", 0, 0, 0.2433], ["Fe", "1c", 0.5, 0.5, 0], ["Ru", "1d", 0.5, 0.5, 0.5]], "relaxed_in": "r²SCAN", "starting_structure": "a calculated one from the Alexandria database"}, "values": {"neel_temperature_K": 382, "mean_field_temperature_K": 484, "curie_weiss_temperature_K": 378, "model_keeps_the_order": true, "magnon_bandwidth_meV": 360, "fastest_magnon_speed_km_per_s": 48, "slowest_magnon_speed_km_per_s": 20, "mean_spins_by_hirshfeld_partitioning_μB": {"Fe": 1.0}, "chief_couplings": [{"pair": "Fe–Fe", "distance_Å": 3.2, "neighbours": 4, "spins": "parallel", "J_meV": 17.8}, {"pair": "Fe–Fe", "distance_Å": 4.52, "neighbours": 4, "spins": "parallel", "J_meV": -2.0}, {"pair": "Fe–Fe", "distance_Å": 6.34, "neighbours": 2, "spins": "opposed", "J_meV": -2.4}, {"pair": "Fe–Fe", "distance_Å": 6.39, "neighbours": 4, "spins": "parallel", "J_meV": 10.9}, {"pair": "Fe–Fe", "distance_Å": 7.1, "neighbours": 8, "spins": "opposed", "J_meV": -0.47}, {"pair": "Fe–Fe", "distance_Å": 9.59, "neighbours": 4, "spins": "parallel", "J_meV": 1.5}, {"pair": "Fe–Fe", "distance_Å": 12.78, "neighbours": 4, "spins": "parallel", "J_meV": 1.2}]}, "ground_state": {"method": "r²SCAN", "program": "dft", "energy_above_hull_meV_per_atom": 34, "magnetic_order": "antiferromagnetic"}, "notes_on_the_results": {"notes": ["In this calculation it is a metal. The moment on Hf (0.24 μB) counts as induced, and not as a spin. Induced moments are by Hirshfeld's partitioning. The spins of Fe are given the atoms' own moments, by Hirshfeld's partitioning, since the DFT code's figure for the moment that turns with each is much smaller, or of the other sign. The magnons depend on that choice, and are rough.", "All of one atom's couplings add up to: Fe +125 meV. In such a sum each counts as positive where it favours this order. The model fades them out between 12 and 24 Å, and each sum is of the faded ones, though the chief couplings are given whole. In the model, parallel spins lie 14 meV per spin above this order, with the structure held.", "In the model this order is stable against every small turn, so no spiral, canting or other order lies lower.", "Moments this small change their size as they turn, which the model leaves out, so the temperatures may be wrong by a factor of two or more.", "The magnons are from linear spin-wave theory without anisotropy. The higher magnons would be broadened by the electrons' spin flips. The model holds these small moments at a fixed size, so its magnons may be far off.", "The response is on a k-mesh of 784 points, with a smearing of 0.1 eV.", "A metal's distant couplings converge slowly. In our test on 142 metals of up to 16 atoms, by the force theorem, a k-mesh 1.5 times as fine, with the couplings faded out by 36 Å, changed the mean-field temperature by a median 1%. It changed those stiffnesses and magnon speeds that we would give as values by a median 3%, and one in ten by over 14%, and it reversed the order's stability against small turns in 9 of the metals."]}, "run_times": {"this_property": ["r²SCAN single point (8 atoms, 144 k-points, spin-polarised, light settings): 11 s on 4 vCPUs (AMD EPYC).", "r²SCAN single point with exchange couplings (8 atoms, 784 k-points, spin-polarised): 2.9 min on 16 vCPUs (Intel Xeon).", "UppASD, classical Heisenberg Monte Carlo temperature scan with the model's ground state and spin waves (2 spins and 910 couplings per cell, supercells of some thousands of spins): 8.9 min on 2 vCPUs (AMD EPYC).", "Together these used 64 vCPU-minutes."]}}